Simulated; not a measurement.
{"material": "Pm-3m LaAlO₃(110), distorted by relaxation, on Pnma SrRuO₃(100)", "what": "A dielectric film's permittivity, and the inverse capacitance of its ideal interface, calculated in r²SCAN+rVV10", "check_against_measurements": "The interface capacitance from this method failed its check against measurements, so it is only an ideal, abrupt interface's and shouldn't be taken for a real device's. On six measured capacitors it did worse than guessing, being about 60 m²/F too low for two of amorphous Al₂O₃, for which sapphire stood in, and from 7 too low to 9 too high for the others. The permittivities were far better than guessing, but also missed the bars that were set beforehand: the static one through a few crystals with soft modes, and the electronic one narrowly.", "cell": {"method": "Both lattices are from r²SCAN+rVV10 in VASP, and the electrode is strained to fit the film. This is the pair's smallest fit, whose faces needn't be those that would grow. The learned potential PET-MAD, with D3's dispersion, relaxed 48 placings and chose the endings and how the two lie. The potential has no spin, so it held the electrode rigid, with stand-ins for any Fe or Co. r²SCAN+rVV10 in our DFT code then relaxed the stack to 0.01 eV/Å, within any symmetry that it nearly had, and with the electrode's last 3 Å held where that potential left it. In DFT the electrode started as a ferromagnet. It wasn't searched for unstable modes, and nothing tests whether the two would react.", "film": {"bulk_lattice_lengths_A": [3.775, 3.775, 3.775], "atoms": 80, "thickness_between_outer_atoms_A": 21.0, "plane_at_the_interface_before_relaxing": "2 O"}, "electrode": {"bulk_lattice_lengths_A": [5.531, 7.848, 5.568], "atoms": 50, "thickness_between_outer_atoms_A": 14.1, "plane_at_the_interface_before_relaxing": "2 O", "strain_in_the_plane": "−3.8% and −4.1%"}, "shortest_distance_across": "1.91 Å, from the electrode's O to the film's Al"}, "warnings": ["Some of these results are doubtful; see the notes after them."], "definitions": "The permittivity is along the film's normal. For a film of thickness t, 1/C per area is t/(ε ε₀) plus this one interface's inverse capacitance, and a capacitor's other interface adds its own. t counts from where the film would begin if all its atoms had the density of its middle, and each Å by which that plane is moved into the film adds 11.29/ε m²/F. A negative value only means that the film acts thinner than t. The added oxide thickness is the same quantity in Å of SiO₂. The electrode's imperfect screening is included. A small part of that, the Fermi level's rise within its bands, was worked out from its levels outside the program. Here t counts from 0.07 Å above the electrode's highest atom. Our DFT code's own output counts t from the input's dielectric_boundary, midway between the two sides, and lacks that small part, so it prints another value.", "with_relaxed_ions": {"method": "r²SCAN+rVV10, on 5×4 k-points with 0.15 eV of Gaussian smearing. A charged sheet over the film draws in 3×10¹² electrons per cm², and the values come from a straight line through the potential's change in the film. The ions relax in its field, at 0 K, with the film free along its normal and in shear but clamped in its plane. Constant forces cancel those that the first relaxation left.", "program": "Our DFT code (PAW, 500 eV)", "known_error": "The permittivity was a median of 4% from measurements at room temperature, on 39 crystals, but four of the five measured above 30 came out 18 to 110% too high. The inverse capacitance failed its check, and in trials on about 40 stacks a thicker film, a tighter relaxation or an electrode's finer k-mesh moved it by up to 0.8 m²/F, but for one that then fell into another structure.", "warnings": ["Some of these results are doubtful; see the notes after them."], "moment_of_the_cell_bohr_magnetons": 23.6, "errors_from_the_lines_bend_and_any_leak_alone": {"permittivity": 0.3, "inverse_capacitance_m2_per_F": 0.05}, "static_permittivity": 27.1, "inverse_interface_capacitance_m2_per_F": 1.2, "added_oxide_thickness_A": 0.4, "notes_on_the_results": {"warnings": ["The gate stack's results may be inaccurate because the permittivity varies by 1.2% near the middle of the film. Use a thicker film of one material."]}}, "with_frozen_ions": {"method": "r²SCAN+rVV10, on 5×4 k-points with 0.15 eV of Gaussian smearing. A charged sheet over the film draws in 3×10¹² electrons per cm², and the values come from a straight line through the potential's change in the film. The ions are frozen.", "program": "Our DFT code (PAW, 500 eV)", "known_error": "The permittivity was 5% too high on average, against 36 measured crystals. This inverse capacitance wasn't compared with measurements. A k-mesh twice as fine moved it by up to 0.3 m²/F on ten electrodes. VASP repeated it within 0.5 on five of the six stacks that had a value in both codes.", "moment_of_the_cell_bohr_magnetons": 23.6, "errors_from_the_lines_bend_and_any_leak_alone": {"permittivity": 0.003, "inverse_capacitance_m2_per_F": 0.02}, "electronic_permittivity": 4.44, "inverse_interface_capacitance_m2_per_F": 2.3, "added_oxide_thickness_A": 0.8}, "bulk_crystal": {"method": "The dielectric response of the film's bulk crystal in r²SCAN+rVV10, along the film's normal, at 0 K and in a fixed cell", "program": "our DFT code", "known_error": "Against measurements, the electronic value was 5% too high on average (41 crystals). The static one was a median of 5% off (43), but up to 60% too high where a mode is soft, and over three times too high in rutile.", "pressure_at_this_lattice_GPa": 0.5, "static_permittivity": 29.5, "electronic_permittivity": 4.48}, "structure": {"about": "As relaxed above. The first 80 atoms are the film's.", "cell_in_the_plane_A": [[0.0, 5.338], [-7.55, 0.0]], "symbols": "O La Al O O O La Al O O O La Al O O O La Al O O O La Al O O O La Al O O O La Al O O O La Al O O O La Al O O O La Al O O O La Al O O O La Al O O O La Al O O O La Al O O O La Al O O O La Al O O O O Sr O Ru Ru O Sr O O O O Sr O Ru Ru O Sr O O O O Sr O Ru Ru O Sr O O O O Sr O Ru Ru O Sr O O O O Sr O Ru Ru O Sr O O", "positions_A": "-1.89 1.69 41.28; -3.77 2.67 40.33; -1.91 0.21 40.20; -3.77 5.20 40.42; -1.87 3.98 39.10; -2.00 1.26 38.75; -3.77 5.35 37.55; -1.89 2.72 37.60; -3.77 2.84 37.54; -1.93 1.46 36.16; -1.76 4.12 36.34; -3.77 2.69 34.90; -1.88 5.39 34.91; -3.77 5.24 34.99; -1.83 4.00 33.62; -2.03 1.32 33.53; -3.77 0.03 32.23; -1.89 2.69 32.24; -3.77 2.85 32.18; -1.95 1.39 30.87; -1.73 4.05 30.93; -3.77 2.68 29.56; -1.89 0.02 29.56; -3.77 -0.13 29.63; -1.82 4.00 28.25; -2.04 1.33 28.20; -3.77 0.01 26.88; -1.89 2.68 26.89; -3.77 2.84 26.83; -1.96 1.36 25.53; -1.73 4.03 25.57; -3.77 2.67 24.20; -1.89 5.34 24.21; -3.77 5.18 24.27; -1.80 3.98 22.90; -2.05 1.31 22.84; -3.77 -0.01 21.52; -1.90 2.67 21.54; -3.77 2.85 21.52; -1.68 4.07 20.27; -5.66 1.69 41.28; -7.55 2.66 40.37; -5.64 0.21 40.20; -7.55 5.32 40.31; -5.68 3.98 39.10; -5.55 1.26 38.75; 0.00 5.36 37.62; -5.66 2.72 37.60; -7.55 2.62 37.67; -5.62 1.46 36.16; -5.79 4.12 36.34; 0.00 2.71 34.93; -5.67 5.39 34.91; 0.00 5.50 34.85; -5.72 4.00 33.62; -5.52 1.32 33.53; 0.00 0.03 32.25; -5.66 2.69 32.24; 0.00 2.55 32.30; -5.60 1.39 30.87; -5.81 4.05 30.93; 0.00 2.69 29.57; -5.66 0.02 29.56; 0.00 0.17 29.50; -5.73 4.00 28.25; -5.51 1.33 28.20; 0.00 0.01 26.90; -5.66 2.68 26.89; 0.00 2.52 26.95; -5.59 1.36 25.53; -5.82 4.03 25.57; 0.00 2.68 24.22; -5.66 5.34 24.21; 0.00 0.17 24.15; -5.75 3.98 22.90; -5.50 1.31 22.84; 0.00 0.01 21.57; -5.65 2.67 21.54; -7.55 2.49 21.61; -5.87 4.07 20.27; -1.67 3.84 6.00; -5.88 3.84 6.00; -3.77 2.64 7.15; -7.55 0.28 7.25; -5.66 5.33 7.27; -1.89 5.33 7.27; -3.77 5.03 7.30; -7.55 2.67 7.40; -2.10 1.48 8.55; -5.45 1.48 8.55; -1.67 4.15 8.89; -5.88 4.15 8.89; -3.77 0.04 9.93; -7.55 2.33 10.09; -5.67 2.66 10.15; -1.88 2.66 10.15; -3.77 2.97 10.22; -7.55 5.27 10.32; -2.13 1.13 11.44; -5.42 1.13 11.44; -1.64 3.80 11.76; -5.91 3.80 11.76; -3.77 2.57 12.81; -7.55 0.29 12.94; -5.66 5.30 13.01; -1.89 5.30 13.01; -3.77 4.97 13.10; -7.55 2.69 13.24; -2.12 1.47 14.29; -5.43 1.47 14.29; -1.64 4.14 14.63; -5.91 4.14 14.63; -3.77 0.03 15.67; -7.55 2.30 15.87; -5.65 2.63 15.90; -1.90 2.63 15.90; -3.77 2.98 15.95; -7.55 5.25 16.08; -2.16 1.16 17.19; -5.39 1.16 17.19; -1.68 3.81 17.47; -5.86 3.81 17.47; -3.77 2.58 18.72; -7.55 0.26 18.69; -5.66 5.30 18.73; -1.89 5.30 18.73; -3.77 5.02 18.96; -7.55 2.68 18.92; -2.00 1.37 20.14; -5.55 1.37 20.14"}, "notes_on_the_results": {"warnings": ["In the film's middle, bonds have changed by 0.07 Å rms and the spacing by +0.3%. So it is no longer quite the named crystal."]}, "run_times": ["structure search with the learned potential PET-MAD and D3 (130 atoms): 285 s on 16 vCPUs (Intel Xeon).", "r²SCAN+rVV10 relaxation of the stack in our DFT code (130 atoms): 867 s on 16 vCPUs (AMD EPYC).", "r²SCAN+rVV10 gating of the stack with frozen ions in our DFT code (130 atoms): 752 s on 32 vCPUs (AMD EPYC).", "r²SCAN+rVV10 gating of the stack with relaxed ions in our DFT code (130 atoms): 3,612 s on 60 vCPUs (Intel Xeon).", "r²SCAN+rVV10 dielectric response of the bulk crystal in our DFT code (5 atoms): 20 s on 16 vCPUs (AMD EPYC)."]}